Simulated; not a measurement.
{"subject": "Diffusion of one Pt adatom on Ni(111) under 1.5% of biaxial tension", "series": ["Adatoms on Ni(111) under 1.5% of biaxial tension, in which the adatom changes", "Pt adatoms on Ni(111), under strain, in which the biaxial strain changes"], "substrate": "The cell has Ni₆₄ and one adatom, in 10.20 × 10.20 Å at 60°, and is 22.0 Å high. It was cut from the fcc crystal (a = 3.554 Å in RPBE), with close-packed rows along x, and its lowest 32 atoms are held. In RPBE the slab's moments of over 0.3 μB are all parallel. The clean slab was relaxed in each semilocal method, also from one random shake, which found nothing lower by over 0.02 eV. No other reconstruction was tried, whatever the real face does.", "method": {"RPBE": "Plane-wave PAW in the DFT code, with a cutoff of 420 eV (the middle of a smooth one), 3 × 3 k-points centred on Γ, Gaussian smearing of 0.15 eV extrapolated to zero, and a dipole correction. Spin is collinear, with a free moment. Each site and saddle is converged to 0.03 eV/Å on DFT's own forces, and each saddle's DFT curvature along its path is negative or nearly zero, unless a doubt says otherwise. Forces had an SCF tolerance of 1e-6 eV an atom, which is looser than the default. Each energy had the default, and the program's search for lower electronic states. In a magnetic slab that search keeps the order of the slab's moments.", "r²SCAN+rVV10": "Converged in the same way at its own lattice constant (-2.5%), with a cutoff of 570 eV. Its points began at RPBE's, and it had no search of its own for other sites or paths.", "search": "The learned potential PET-OMat-S v1.0.0, corrected to this case's 52 RPBE points, proposed the structures. From 6 unlike places it found 2 sites and traced 1 path between sites, and 4 exchanges with one surface atom, of which DFT followed the lowest if it came within about 0.6 eV of the hops. Every energy here is DFT's, but which sites a saddle joins, and the stability of each point in other directions, rest on that corrected potential. An exchange that DFT didn't follow can still end far below the adatom's lowest site.", "left_out": "The energies have no zero-point or thermal part, and no spin–orbit coupling. The cell is neutral, and the surface has no defects but those named."}, "known_errors": ["No measurement on a strained, capped, alloyed or partly covered metal was compared. Against 87 measured barriers on flat faces, mostly of metals, r²SCAN+rVV10's median error is 26% (0.08 eV), more often too high than too low, which misses our mark of 20%. Between cases that share an adatom or a substrate and differ by over 0.1 eV, it has the right order in 169 of 186 pairs, with a mean error of 47% of the mean difference. The measurements have errors too, and those of different laboratories sometimes differ severalfold. On the 67 that all three have, the median errors are 25% in r²SCAN+rVV10, 26% in PBEsol and 19% in RPBE.", "Against 26 measured adsorption energies of metal atoms, nearly all on metals, r²SCAN+rVV10's median error is 26% (0.53 eV; always guessing the measured median gives 15%), and it binds too strongly in 21. That misses our mark of 10%.", "A harder search from other starts, begun on another potential, was made for 24 random cases of this sort. It changed none of 31 barriers by over 0.03 eV, and 2 more had a value in only one of the searches. Rearranged structures are only met by chance, and it met one over 0.1 eV below the usual search's lowest in 1 of those cases. In one its lowest site was 1.6 eV (20%) higher.", "In 15 random cases on flat metals, two more layers with a finer k-mesh and more vacuum changed barriers by a mean of 0.01 eV (2% of their mean size) and at most 0.03 eV, and adsorption energies by a mean of 0.04 eV (1% or less of their mean size) and at most 0.14 eV. In 1 case the larger cell gave no barrier. In one more the two cells' lowest sites were unlike structures, 2.8 eV apart.", "In 11 random cases on flat metals, a wider cell changed barriers by a mean of 0.01 eV (3% of their mean size) and at most 0.07 eV, and adsorption energies by a mean of 0.04 eV (1% of their mean size) and at most 0.11 eV. In one more the two cells' lowest sites were unlike structures, 1.1 eV apart."], "meanings": "An adsorption energy is from the clean slab and the free atom, and is negative where the atom binds. A barrier for hopping is the highest saddle on the lowest route that was found from the adatom's lowest site to a copy of it, less that site's energy. A structure counts as rearranged, and not as a site, if an atom of the slab has left its place, or if the adatom lies over 2 Å below where it would touch the slab from above (by covalent radii).", "doubts": ["Some of these results are doubtful; see the notes after them."], "energies_eV": {"barrier for hopping, in the easiest direction": {"RPBE": 0.083, "r²SCAN+rVV10": 0.121}, "adsorption energy": {"RPBE": -4.147, "r²SCAN+rVV10": -5.125}, "adsorption energy in the rearranged structure": {"RPBE": -4.503}}, "rates_per_second": {"about": "At 25, 100, 250 and 400 °C, for crossing one copy of that saddle from the site that its barrier counts from, by transition-state theory with no tunnelling or recrossing. Every method takes RPBE's prefactors, which treat the adatom alone, on a held slab, as a quantum harmonic oscillator. The prefactors haven't been checked against measurements, and an error of 0.1 eV in a barrier changes a rate 49-fold at 25 °C and 5.6-fold at 400 °C.", "hopping, in the easiest direction": {"prefactor": "1.5e12, 1.5e12, 1.5e12, 1.5e12 (from vibrations of 1.9, 1.9 and 4.0 THz at the site, and 2.5 and 4.0 THz across the saddle)", "RPBE": "5.8e10, 1.1e11, 2.3e11, 3.5e11", "r²SCAN+rVV10": "1.3e10, 3.4e10, 1.0e11, 1.8e11"}}, "routes_in_RPBE": {"barrier for hopping, in the easiest direction": "Routes of this height span the whole plane. On the corrected potential one of them has 2 moves, of 1.5 and 1.5 Å, and advances by (-1.3, 2.2) Å."}, "sites_and_saddles_in_RPBE": {"lowest site": {"place": "an fcc hollow (above no atom of the second layer)", "nearest_neighbours_A": "3 Ni at 2.43", "height_over_the_clean_slab's_outermost_atom_A": 1.92, "most_displaced_atom_of_the_slab": "Ni, by 0.07 Å", "adatom's_Bader_charge_e": -0.41, "adatom's_Hirshfeld_moment_muB_along_the_top_layer's": 0.4, "change_in_the_work_function_eV": -0.13, "atoms_around_the_adatom_A": "Pt 0.00 0.00 0.00; Ni -1.33 -0.76 -1.89; Ni 1.33 -0.76 -1.89; Ni 0.00 1.53 -1.89; Ni 0.00 -2.95 -1.90; Ni -2.56 1.48 -1.90; Ni 2.56 1.48 -1.90; Ni 0.00 -1.47 -3.93; Ni -1.27 0.74 -3.93; Ni 1.27 0.74 -3.93"}, "saddle of the hop": {"energy_over_the_lowest_site_eV": 0.083, "place": "a bridge", "nearest_neighbours_A": "2 Ni at 2.39, 1 Ni at 2.70, 1 Ni at 2.82", "height_over_the_clean_slab's_outermost_atom_A": 1.88, "most_displaced_atom_of_the_slab": "Ni, by 0.16 Å", "adatom's_Bader_charge_e": -0.42, "adatom's_Hirshfeld_moment_muB_along_the_top_layer's": 0.42, "change_in_the_work_function_eV": -0.12, "adatom's_rough_share_of_the_motion_along_the_path": 0.9, "atoms_around_the_adatom_A": "Pt 0.00 0.00 0.00; Ni -0.64 -1.27 -1.92; Ni 0.78 1.19 -1.92; Ni -1.77 1.02 -1.76; Ni 1.89 -1.09 -1.78; Ni -3.16 -1.16 -1.88; Ni -0.58 3.31 -1.88; Ni 0.70 -3.38 -1.88; Ni 3.28 1.08 -1.88; Ni -0.57 0.33 -3.89"}, "other site 1": {"energy_over_the_lowest_site_eV": 0.032, "place": "an hcp hollow (above an atom of the second layer)", "nearest_neighbours_A": "1 Ni at 2.43, 2 Ni at 2.44", "height_over_the_clean_slab's_outermost_atom_A": 1.92, "most_displaced_atom_of_the_slab": "Ni, by 0.07 Å", "adatom's_Bader_charge_e": -0.41, "adatom's_Hirshfeld_moment_muB_along_the_top_layer's": 0.44, "change_in_the_work_function_eV": -0.13, "atoms_around_the_adatom_A": "Pt 0.00 0.00 0.00; Ni 0.00 -1.53 -1.89; Ni -1.33 0.77 -1.89; Ni 1.33 0.77 -1.89; Ni -2.56 -1.47 -1.90; Ni 2.56 -1.47 -1.91; Ni 0.00 2.96 -1.91; Ni 0.00 0.00 -3.93"}, "rearranged structure": {"energy_over_the_lowest_site_eV": -0.356, "nearest_neighbours_A": "2 Ni at 2.58, 4 Ni at 2.59, 3 Ni at 2.60", "height_over_the_clean_slab's_outermost_atom_A": 0.12, "most_displaced_atom_of_the_slab": "Ni, by 2.58 Å, with its neighbours 1 Ni at 2.34, 1 Ni at 2.52, 1 Ni at 2.53, 2 Ni at 2.54, 1 Ni at 2.56, 1 Ni at 2.57, 1 Pt at 2.58, 2 Ni at 2.59 Å", "adatom's_Bader_charge_e": -0.62, "adatom's_Hirshfeld_moment_muB_along_the_top_layer's": 0.24, "change_in_the_work_function_eV": -0.34, "atoms_around_the_adatom_A": "Pt 0.00 0.00 0.00; Ni 1.29 2.23 -0.10; Ni -1.28 -2.24 -0.07; Ni 2.58 0.00 -0.10; Ni -1.30 2.24 -0.10; Ni 1.29 -2.24 -0.10; Ni -2.59 0.00 -0.08; Ni 0.00 1.49 -2.13; Ni -1.29 -0.75 -2.12; Ni 1.29 -0.75 -2.13; Ni -2.56 1.47 -2.12; Ni -0.01 -2.95 -2.12; Ni 2.55 1.47 -2.12"}}, "clean_surface": {"work_function_eV": {"RPBE": 4.81, "r²SCAN+rVV10": 4.9}, "top_layer's_d_band_centre_from_the_Fermi_level_eV": {"RPBE": {"Ni": -1.37}}, "largest_Hirshfeld_moment_of_an_atom_muB": {"RPBE": 0.71, "r²SCAN+rVV10": 0.85}}, "free_atom": {"moment_muB": {"RPBE": 2.0, "r²SCAN+rVV10": 2.0}}, "notes_on_the_results": {"doubts": ["The search met a structure in which the atom has gone beneath the surface, or displaced or reacted with its atoms, and which is 0.36 eV lower in RPBE. So any barriers are those of a metastable adatom, and the barrier to that structure, which wasn't calculated, may be lower."]}, "run_times": ["r²SCAN+rVV10 relaxation of a bulk metal in the DFT code (1 atoms): 9 s on 8 vCPUs (AMD EPYC).", "r²SCAN+rVV10 relaxation of a clean slab (64 atoms): 590 s on 16 vCPUs (AMD EPYC).", "RPBE relaxation of a bulk metal in the DFT code (1 atoms): 8 s on 8 vCPUs (AMD EPYC).", "RPBE relaxation of a clean slab, 2 runs (64 atoms): 48 to 397 s each on 16 vCPUs (AMD EPYC, Intel Xeon).", "search for sites and paths on the learned potential PET-OMat-S v1.0.0 (65 atoms): 89 s on 8 vCPUs (Intel Xeon).", "RPBE single points that steer the search in the DFT code, 5 runs (65 atoms): 11 to 25 s each on one H100.", "search for sites and paths on the learned potential PET-OMat-S v1.0.0, corrected to the DFT points so far, 4 runs (65 atoms): 182 to 285 s each on 8 vCPUs (AMD EPYC, Intel Xeon).", "RPBE points that settle a minimum, and its search for lower states, in the DFT code, 6 runs (65 atoms): 36 to 51 s each on one H100.", "RPBE points that settle a saddle, and its search for lower states, in the DFT code, 4 runs (65 atoms): 40 to 69 s each on one H100.", "RPBE single point of a clean slab, with the search for lower states, in the DFT code (64 atoms): 233 s on 16 vCPUs (Intel Xeon).", "RPBE states of a free atom in the DFT code (1 atoms): 24 s on 8 vCPUs (AMD EPYC).", "RPBE single points for the adatom's vibrations in the DFT code, 2 runs (65 atoms): 23 to 26 s each on one H100.", "r²SCAN+rVV10 single point of a clean slab, with the search for lower states, in the DFT code (64 atoms): 40 s on one H100.", "r²SCAN+rVV10 states of a free atom in the DFT code (1 atoms): 323 s on 8 vCPUs (AMD EPYC).", "r²SCAN+rVV10 points that settle a saddle, and its search for lower states, in the DFT code (65 atoms): 80 s on one H100.", "r²SCAN+rVV10 points that settle a minimum, and its search for lower states, in the DFT code, 2 runs (65 atoms): 48 to 53 s each on one H100."]}